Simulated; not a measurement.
{"formula": "Y5In3S", "space_group": "P6_3/mcm", "property": "relaxed structure and formation energy", "method": {"name": "r²SCAN", "program": "dft", "known_error": "On alloys and other crystals with few anions or none in our tests, it missed measured formation enthalpies by 0.05 eV per atom and volumes by 1.5% on average. Its competing phases and elements may have used any of our builds. Put on one zero, their energies agreed within 0.13 meV per atom in nine of ten, but about one magnetic run in fifty ended in another state."}, "notes": ["A learned potential took the relaxation's first steps, and DFT finished it. No distortion of lower symmetry was looked for, except any that an order of spins or orbitals brings, so the crystal may be unstable against one.", "The hull is built from a list of measured and predicted phases of these elements, in the same method. Most of those were relaxed by a learned potential and then loosely by DFT, which in a few left the potential's cell as it was.", "In our tests the cohesive energies of 22 transition metals missed by 0.4 eV per atom on average, and a compound carries its elements' errors in proportion.", "The states at the Fermi level are averaged over about 0.1 eV.", "A label such as Y1 counts that element's sites, in the structure's order.", "The formation energy is relative to hcp Y (ferromagnetic in r²SCAN, unlike the real metal; the moments lower that metal by about 40 meV per Y atom), tetragonal In and orthorhombic S₈.", "Our list of phases has no other structure of this formula, so none was compared."], "caution": "Some of these results are doubtful; see the notes after them.", "structure": {"cell": {"a": 9.137, "c": 6.677}, "sites": [["Y", "4d", "1/3", "2/3", 0], ["Y", "6g", 0.2421, 0, 0.25], ["In", "6g", 0.5955, 0, 0.25], ["S", "2b", 0, 0, 0]], "relaxed_in": "r²SCAN", "before_relaxation": {"source": "a guess, made by putting other elements into another crystal's structure, and relaxing or resizing it with learned potentials", "space_group": "P6_3/mcm", "cell": {"a": 9.121, "c": 6.742}, "sites": [["Y", "4d", "1/3", "2/3", 0], ["Y", "6g", 0.2443, 0, 0.25], ["In", "6g", 0.5989, 0, 0.25], ["S", "2b", 0, 0, 0]]}}, "values": {"formation_energy_eV_per_atom": -0.999, "energy_above_hull_meV_per_atom": 0, "cohesive_energy_eV_per_atom": 4.42, "band_gap_eV": 0.0, "states_at_fermi_level_per_eV_per_atom": 0.65, "unenhanced_sommerfeld_coefficient_mJ_per_K2_per_mol_of_atoms": 1.52, "density_g_per_cm3": 5.65, "volume_Å3_per_atom": 26.82, "magnetic_order": "ferromagnetic", "kind_of_order_is_decided_in_this_method": false, "net_moment_μB_per_formula_unit": 0.87, "dimensions_of_bonding": 3, "is_polar": false, "nearest_neighbours_Å": {"Y–S": 2.77, "Y–In": 3.22}, "neighbours": {"Y1": "6 In at 3.24 Å and 8 Y (2 at 3.34 and 6 at 3.91 Å)", "Y2": "2 S at 2.77 Å (74° apart), 5 In (2 at 3.22, 1 at 3.23 and 2 at 3.65 Å) and 10 Y (2 at 3.83, 4 at 3.91 and 4 at 4.01 Å)", "In": "9 Y (7 at 3.22 to 3.24 and 2 at 3.65 Å)", "S": "6 Y at 2.77 Å [SY₆ octahedron]"}, "shortest_distances_of_other_pairs_Å": {"In–In": 3.77}, "lowest_mixture_of_other_formulas": [{"formula": "Y3In2", "space_group": "I4/mcm", "share_of_atoms": 0.417, "formation_energy_eV_per_atom": -0.592, "structure_is_by_analogy": true}, {"formula": "Y6InS4", "space_group": "Cmcm", "share_of_atoms": 0.306, "formation_energy_eV_per_atom": -1.812, "structure_is_from": "Alexandria"}, {"formula": "YIn", "space_group": "Cmcm", "share_of_atoms": 0.278, "formation_energy_eV_per_atom": -0.621, "structure_is_by_analogy": true}], "energy_above_that_mixture_meV_per_atom": -27}, "notes_on_the_results": {"notes": ["The YIn in the mixture lies 17 meV per atom below a measured form, which is in space group Pm-3m (COD 1539397).", "The relaxed crystal is itself among the listed phases, one built by analogy with a form of La₅Pb₃S.", "The magnetic order is undecided, since the lowest states are too close to rank with confidence. DFT often gives a metal weak moments that the real one lacks, so this one's may not be real."]}, "run_times": {"relaxation_and_ground_state": ["The learned potential PET-MAD, first guess at the structure, which DFT may not use (18 atoms): 12 s on 4 vCPUs (AMD EPYC).", "r²SCAN single point, 2 runs (18 atoms): 17 s (96 k-points, light settings) and 47 s (36 k-points, spin-polarised) on 4 vCPUs (AMD EPYC).", "r²SCAN single point, 11 runs (18 atoms): from 11 s (288 k-points) to 59 s (96 k-points, spin-polarised, light settings) on 16 vCPUs (AMD EPYC), summing to 4.2 min.", "r²SCAN relaxation, 3 runs (18 atoms): from 12 s (96 k-points, 5 steps) to 25 s (96 k-points, spin-polarised, 4 steps) on 16 vCPUs (AMD EPYC), summing to 60 s.", "r²SCAN single point with band energies (18 atoms, 288 k-points, bands at 68 k-points, spin-polarised): 54 s on 16 vCPUs (AMD EPYC).", "Together these used 1.7 vCPU-hours."]}}